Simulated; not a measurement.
{"formula": "Nb2O5", "space_group": "C2/c", "property": "a dopant's or impurity's charge states, levels and formation energy", "of": {"defect": "Si on O's site", "site": ["O", "8f", 0.1099, 0.4453, 0.9734]}, "series": ["Guests on O's site in Nb2O5 (C2/c)", "Si on O's site in different crystals"], "results": {"r²SCAN": {"method": {"name": "r²SCAN supercell at one k-point, searched from several starting structures in PBEsol, corrected for its size, and set against HSE06's band edges, with the energies of the states that are stable or nearly so from a larger supercell of 168 atoms", "program": "VASP 6.6.1 for the supercells and the alignment of the band edges, and our DFT code for the host's permittivities, gap in HSE06 and competing phases, with our own scripts for the search, the relaxations and the size correction", "known_error": "As it's run here, against 16 measured levels of s and p elements on a site (12 in Si or Ge), this method was 0.09 eV off on average, or 7% of the gap (34% at worst), where guessing mid-gap is 31% off. That passed our mark. It gave no value for 2 more. The tests of the method as it's run here weren't blind: the calculation, and our rules for which values count, were refined after results on those cases had been seen, though nothing was fitted to them. Formation energies were checked only for 8 interstitial 3d metals in Si, and were 0.43 eV (16%) from measured ones on average, and mostly too low.", "formation_energies": "They are VASP's, all raised by 0.20 eV, which is our DFT code's difference from it on single points at a charge of +6, each with its own elements. That is because VASP's PAW files here are lighter."}, "values": {"host_band_gap_in_HSE06_eV": 4.06, "stable_charges": [6, 4, 3], "further_charges_may_be_stable": true, "transition_levels": [{"charges": "+6/+4", "above_valence_band_eV": 3.56, "below_conduction_band_eV": 0.5}, {"charges": "+4/+3", "above_valence_band_eV": null, "below_conduction_band_eV": null}], "formation_energy_with_fermi_level_at_valence_band_top_eV": {"+6": -16.73, "+4": -9.62, "+3": null}, "formation_energy_with_fermi_level_in_mid_gap_eV": -4.55, "growth_for_these_energies": {"favours_the_defect": "most", "chemical_potentials_from_elements_at_0_K_eV": {"Si": -2.67, "O": -3.19}, "in_equilibrium_with": ["solid Nb₁₂O₂₉ from the Materials Project", "solid SiO₂ from the Materials Project"]}}, "bader_charges": {"method": "Bader's partition of r²SCAN's density in our DFT code, on VASP's structures and spins, in units of e. They are usually much smaller than formal charges.", "by_the_cell's_charge": {"+6": {"guest": 3.34, "atom_that_it_replaces": -1.08, "nearest_neighbours": [{"element": "O", "count": 6, "mean_charge": -1.35, "in_the_perfect_crystal": -1.12}]}, "+4": {"guest": 2.78, "atom_that_it_replaces": -1.08, "nearest_neighbours": [{"element": "O", "count": 5, "mean_charge": -1.39, "in_the_perfect_crystal": -1.13}]}}}, "second_code": {"method": "Our DFT code repeated the stable states in r²SCAN as single points on VASP's structures and spins, with its own PAW files and its own energies of the elements. It then searched each for a lower electronic state, with the spin free and the atoms held. The structures, the band edges, any change in a larger supercell and any hydrogen-like estimate are taken from the first calculation, so those aren't checked.", "formation_energy_from_the_elements_in_mid_gap": {"VASP_eV": -4.23, "dft_eV": -4.03, "difference_as_percent": 4.8}, "search_by_charge": {"+6": "It found no state more than 0.05 eV lower.", "+4": "It found no state more than 0.05 eV lower."}}}, "HSE06": {"method": {"name": "HSE06 supercell at one k-point, with the atoms relaxed from where r²SCAN left them after a search in PBEsol, and corrected for its size, with r²SCAN's changes of energy in a larger supercell of 168 atoms", "program": "Our DFT code, after the semilocal runs in VASP 6.6.1, with our own scripts for the search, the relaxations and the size correction", "known_error": "As it's run here, against 18 measured levels of s and p elements on a site (13 in Si or Ge), this method was 0.08 eV off on average, or 9% of the gap (36% at worst), and mostly too high, where guessing mid-gap is 32% off. That passed our mark. The tests of the method as it's run here weren't blind: the calculation, and our rules for which values count, were refined after results on those cases had been seen, though nothing was fitted to them."}, "values": {"host_band_gap_eV": 4.08, "stable_charges": null, "transition_levels": [{"charges": "+6/+3", "above_valence_band_eV": null, "below_conduction_band_eV": null}, {"charges": "+3/+2", "above_valence_band_eV": null, "below_conduction_band_eV": null}, {"charges": "+2/+1", "above_valence_band_eV": null, "below_conduction_band_eV": null}, {"charges": "+1/0", "above_valence_band_eV": null, "below_conduction_band_eV": null}]}}, "DD-RSH-CAM": {"method": {"name": "DD-RSH-CAM supercell at one k-point, with the atoms relaxed from where r²SCAN left them after a search in PBEsol, and corrected for its size, with r²SCAN's changes of energy in a larger supercell of 168 atoms", "program": "Our DFT code, after the semilocal runs in VASP 6.6.1, with our own scripts for the search, the relaxations and the size correction", "known_error": "As it's run here, against 16 measured levels of s and p elements on a site (13 in Si or Ge), this method was 0.10 eV off on average, or 10% of the gap (42% at worst), and mostly too high, where guessing mid-gap is 31% off. That passed our mark. It gave no value for 2 more. The tests of the method as it's run here weren't blind: the calculation, and our rules for which values count, were refined after results on those cases had been seen, though nothing was fitted to them."}, "values": {"host_band_gap_eV": 4.82, "stable_charges": null, "transition_levels": [{"charges": "+6/+3", "above_valence_band_eV": null, "below_conduction_band_eV": null}, {"charges": "+3/+2", "above_valence_band_eV": null, "below_conduction_band_eV": null}, {"charges": "+2/+1", "above_valence_band_eV": null, "below_conduction_band_eV": null}, {"charges": "+1/0", "above_valence_band_eV": null, "below_conduction_band_eV": null}]}}}, "formation_energy_from_the_elements_in_mid_gap": {"about": "The guest comes from its element at 0 K, and any atom that it replaces returns to its own, so no compound limits their chemical potentials. The Fermi level is in the middle of HSE06's gap, and each method has its own lowest charge there. The elements have r²SCAN's structures and magnetic orders in each method, but for weak moments and moves worth under 0.05 eV, and any change that r²SCAN found in a larger supercell is added in each. Unless it's noted otherwise, the r²SCAN and rev-vdW-DF2 values are VASP's, shifted by our DFT code's difference from it on single points in r²SCAN. The HSE06 value comes from the same code and supercells as its levels, with no dispersion forces. The rev-vdW-DF2 value comes from single points in VASP on r²SCAN's structures and spins, at each charge within 0.5 eV of the lowest in r²SCAN. HSE06's and rev-vdW-DF2's formation energies haven't been checked against measurements. The shift of VASP's values is 0.20 eV upwards.", "r²SCAN": {"program": "VASP, shifted towards our DFT code", "charge": 6, "energy_eV": -4.03}, "HSE06": {"program": "our DFT code", "charge": 6, "energy_eV": -4.54, "by_charge_with_fermi_level_at_valence_band_top_eV": {"+6": -16.78}}, "rev-vdW-DF2": {"program": "VASP, shifted towards our DFT code", "charge": 6, "energy_eV": -3.23}, "agreement": {"on_the_sign": "they agree", "spread_eV": 1.31, "spread_as_percent_of_the_mean_size": 33}}, "explaining_quantities": {"about": "These are for the first supercell, and the charges that came out stable, except those whose energy is only an estimate. Each functional relaxes from the last one's structure, and stops once it's predicted to gain under 8 meV more (16 in r²SCAN, after its first step), so distances may be a few hundredths of an Å off its own minimum, or still the last one's. One k-point can split bonds that should be equal, by as much as 6% for a soft centre in a narrow gap, and so a splitting of that size doesn't show a real distortion. A guest's move off its site may be false too. Orbitals are Kohn–Sham ones at the supercell's one k-point, which misses the band edges, and count from that functional's own valence-band top with no correction for the cell's charge, so they aren't transition levels. The nearest atoms needn't all be bonded.", "host_band_edges_on_r²SCAN's_structure_with_the_mean_potentials_aligned": {"r²SCAN": {"valence_band_top_eV": 0.0, "conduction_band_bottom_eV": 3.01}, "HSE06": {"valence_band_top_eV": -0.7, "conduction_band_bottom_eV": 3.36}}, "host_static_permittivity_in_r²SCAN_principal_values": [17.1, 30.3, 58.0], "r²SCAN": {"moments_and_shares": "within VASP's atomic spheres", "nearest_atoms_of_the_replaced_atom_Å": {"Nb": [1.82, 2.07]}, "by_charge": {"+6": {"nearest_atoms_Å": {"O": [1.75, 1.78, 1.81, 1.87, 1.9]}, "guest_off_its_site_Å": 2.08, "largest_move_of_a_host_atom_Å": 2.74, "the_cell's_moment_μB": 0, "highest_filled_orbital": {"eV": -0.05, "percent_on_the_guest": 0}, "lowest_empty_orbital": {"eV": 3.12, "percent_on_the_guest": 0}}, "+4": {"nearest_atoms_Å": {"O": [1.75, 1.86, 1.91]}, "guest_off_its_site_Å": 2.0, "largest_move_of_a_host_atom_Å": 0.51, "the_cell's_moment_μB": 0, "highest_filled_orbital": {"eV": 2.36, "percent_on_the_guest": 7}, "lowest_empty_orbital": {"eV": 3.08, "percent_on_the_guest": 0}}}}, "HSE06": {"moments_and_shares": "Hirshfeld's and Voronoi's, in our DFT code", "nearest_atoms_of_the_replaced_atom_Å": {"Nb": [1.78, 2.07]}, "by_charge": {"+6": {"is_settled": false, "nearest_atoms_Å": {"O": [1.78, 1.78, 1.82, 1.9]}, "guest_off_its_site_Å": 2.13, "largest_move_of_a_host_atom_Å": 2.73, "the_cell's_moment_μB": 0, "highest_filled_orbital": {"eV": -0.1, "percent_on_the_guest": 0}, "lowest_empty_orbital": {"eV": 4.3, "percent_on_the_guest": 0}}, "+3": {"is_settled": false, "nearest_atoms_Å": {"O": [1.81, 1.83, 1.9]}, "guest_off_its_site_Å": 1.95, "largest_move_of_a_host_atom_Å": 0.51, "the_cell's_moment_μB": 1, "moment_on_the_guest_μB": -0.02, "highest_filled_orbital": {"eV": 3.15, "percent_on_the_guest": 6}, "lowest_empty_orbital": {"eV": 4.26, "percent_on_the_guest": 0}}}}, "DD-RSH-CAM": {"moments_and_shares": "Hirshfeld's and Voronoi's, in our DFT code", "nearest_atoms_of_the_replaced_atom_Å": {"Nb": [1.77, 2.06]}, "by_charge": {"+6": {"is_settled": false, "nearest_atoms_Å": {"O": [1.77, 1.77, 1.82, 1.89]}, "guest_off_its_site_Å": 2.16, "largest_move_of_a_host_atom_Å": 2.73, "the_cell's_moment_μB": 0, "highest_filled_orbital": {"eV": -0.09, "percent_on_the_guest": 0}, "lowest_empty_orbital": {"eV": 5.07, "percent_on_the_guest": 0}}, "+3": {"is_settled": false, "nearest_atoms_Å": {"O": [1.79, 1.8, 1.87]}, "guest_off_its_site_Å": 1.99, "largest_move_of_a_host_atom_Å": 0.54, "the_cell's_moment_μB": 1, "moment_on_the_guest_μB": -0.07, "highest_filled_orbital": {"eV": 3.38, "percent_on_the_guest": 21}, "lowest_empty_orbital": {"eV": 5.03, "percent_on_the_guest": 0}}}}}, "structure": {"host": {"relaxed_in": "r²SCAN", "relaxed_by": "our DFT code", "cell": {"a": 12.795, "b": 4.893, "c": 5.577, "beta": 104.55}, "sites": [["Nb", "8f", 0.1403, 0.2423, 0.2512], ["O", "4e", 0, 0.1056, 0.25], ["O", "8f", 0.1099, 0.4453, 0.9734], ["O", "8f", 0.2055, 0.07, 0.6279]], "starting_structure": "a measured one from the Crystallography Open Database"}, "defect_in_r²SCAN": {"supercell_vectors_Å": [[6.397, -7.339, 0.03], [-7.823, -2.446, 5.362], [-4.971, -7.339, -5.421]], "the_16_nearest_atoms_from_the_guest_by_charge_Å": {"+6": [["O", -0.24, 0.69, -1.55], ["O", 0.63, -1.52, -0.58], ["O", 1.57, 0.74, 0.36], ["O", -0.91, 1.38, 0.74], ["O", 0.03, -0.63, 1.76], ["O", -1.71, -0.81, -0.03], ["Nb", -1.87, -0.06, 2.19], ["Nb", -1.14, 2.64, -0.68], ["Nb", 1.94, -0.1, 2.26], ["Nb", -1.19, -2.68, -0.68], ["O", 0.75, 3.1, -0.74], ["Nb", -0.36, -0.12, -3.32], ["O", -1.36, -1.66, -2.69], ["O", -2.81, 1.57, -1.27], ["Nb", 2.42, -2.42, -0.6], ["O", 2.8, -1.61, 1.43]], "+4": [["O", 0.2, -0.68, 1.59], ["O", -1.55, -0.68, -0.45], ["O", -0.64, 1.56, 0.53], ["O", 0.0, 0.54, -1.78], ["O", 1.73, 0.82, 0.0], ["Nb", 1.08, -2.58, 0.67], ["Nb", 1.92, 0.17, -2.2], ["Nb", -1.94, 0.09, -2.27], ["Nb", 1.14, 2.72, 0.64], ["O", -0.73, -3.02, 0.42], ["Nb", 0.36, 0.22, 3.3], ["O", 2.78, -1.47, 1.22], ["O", 1.36, 1.74, 2.65], ["Nb", -2.47, 2.49, 0.53], ["Nb", -2.58, -2.37, 0.55], ["O", -2.54, -1.38, 2.09]]}}}, "notes": {"on all the methods": ["Charges from +6 to −2 were calculated, in a supercell of 70 atoms whose images lie 9.7 Å apart. There, at one mean-value k-point, away from Γ, VASP relaxed 231 defect structures with PBEsol, and then, with r²SCAN, the best at each charge that the defect held. A relaxation stops, often at its first step in the second functional, once it is predicted to gain under 4 meV more in the first or 8 meV in the second (16 after its first step), and that gain is counted. One that runs out of steps may have up to 50 meV left. The size correction (after Kumagai and Oba) uses a static permittivity of 17 to 58 by axis. Of the structures in PBEsol, 24 began from random distortions on the reported site, at charges of +6 and +4. Where PBEsol left other forms near the best there, the lowest few were relaxed in r²SCAN too. Last, three in PBEsol began from the best structure of a nearby charge. That stage found no clearly lower state that is counted. Since the first supercell's size can decide between close structures, two more of them, at a charge of +6, were relaxed in r²SCAN in a larger one too. No clearly lower state came of that. Each of three sites of O had its own search through the charges. The numbers here are for the site O2, on which the defect costs least in PBEsol at a charge of −2.", "The levels on the other sites are only for information, and are from r²SCAN's energies in the first supercell, counted from HSE06's valence-band top. On O1 it costs 0.60 eV more in mid-gap, and has (+6/+3) unsettled at 3.55 eV; (+3/+2) not settled; (+2/+1) not settled; (+1/0) not settled. On O3 it costs 0.88 eV more in mid-gap, and has (+6/+5) not settled; (+5/+2) not settled; (+2/+1) not settled; (+1/0) not settled. So a lower state on another site may have been missed.", "Only the nearest neighbours are listed, so longer bonds may be left out.", "An element's sites are numbered in the order in which the structure lists them.", "Every value leaves out spin–orbit coupling, which in r²SCAN hardly changes the host's gap.", "The host was relaxed with its symmetry kept. On a coarser k-mesh that both codes took, VASP's gap with the supercell's PAW files differs from our DFT code's in HSE06 by −0.085 eV (−2.1%), and in DD-RSH-CAM by −0.088 eV (−1.8%). The conduction-band bottom is set by our DFT code's gap, so depths below it from VASP's cells would change by as much against VASP's own.", "DD-RSH-CAM's share of exact exchange comes from the electronic permittivity in r²SCAN, and wasn't made self-consistent. Fitted to the screening in the random-phase approximation on r²SCAN's bands, its inverse range is 1.41 Å⁻¹.", "The search can still miss a lower structure. In 91 settled defects of a random sample, twelve further random starting structures at each charge that they held lowered the least energy at some Fermi level by over 0.1 eV in 11, in r²SCAN's first supercell. The median of those falls was 0.4 eV (17% of the gap), and the largest 1.9 eV. Counting unstable charges too, 27 of 424 states fell by over 0.1 eV. This record's values include no such further random structures.", "To scale any error here, 0.1 eV is 2.5% of this crystal's gap in HSE06. The tests and other runs of ours that the methods' notes cite mostly used earlier builds of the programs."], "on r²SCAN": ["Aligned by the mean electrostatic potential, HSE06's valence-band top lies 0.70 eV below r²SCAN's, and its conduction-band bottom 0.35 eV above r²SCAN's, whose gap is 3.01 eV with the supercell's settings. Unless it is said below, a deep level stays put while those edges move, so its depth changes by that edge's shift.", "With r²SCAN, VASP also relaxed the states that are stable or nearly so in a larger supercell, of 168 atoms whose images lie 12.8 Å apart, and corrected them likewise. That changed their energies by +0.80 eV at +6 and +0.36 eV at +4. The results include those changes, while the structures are the first cell's. Any other charge takes the change of the nearest one that was repeated. Counting from the valence-band top, the first cell alone gave (+6/+4) unsettled at 3.78 eV; (+4/+3) not settled; (+3/+2) not settled; (+2/+1) not settled; (+1/0) not settled. A still larger cell might move the formation energy by up to as much again, either way.", "The level (+6/+4) is where those two charges cross, but the charge +5 may be stable between them, since its electron might trap itself in so polar a crystal, and no distortion that would trap it was calculated. The charge of +4 may not be stable at all, since the state at a charge of +5 may lie lower. The level (+4/+3) isn't settled: at a charge of +3, no state was found that holds its electron, but with a calculated band mass of 1.2 free-electron masses that would be bound too tightly for a hydrogen-like model. It isn't known whether the defect can turn negative.", "At a charge of +6 the correction for the cell's size is 1.7 eV. It takes the charge as a point, and hasn't been tested here at so high a charge, so what rests on that state is less sure than usual.", "These further numbers aren't settled. By r²SCAN's own states, at +6, +4, +3 and +2, the metastable (+3/+2) lies 1.28 eV below the conduction-band bottom, and (+4/+3) lies 1.90 eV inside the conduction band. With a calculated band mass of 1.2 free-electron masses, a hydrogen-like model would bind the electron at a charge of +5 by roughly 0.62 eV, though it doesn't hold for so tight an orbit.", "Whether a charge more negative than +3 is stable isn't known, since that turns on an energy that this method can't give.", "These numbers aren't settled, and are only for information. With the Fermi level at the valence-band top, the formation energy came out at −5.80 eV or less at a charge of +3, −1.90 eV or less at +2, 2.09 eV or less at +1 and 6.13 eV or less at 0. A bound isn't a run's energy, but that of the next charge with a weakly bound carrier added.", "O₂ is taken as no richer than at 1000 K and 1 bar, and all else is at 0 K. With the Fermi level less than 2.79 eV above the valence-band top its energy is below zero, so it would form until it had pushed the Fermi level back.", "The size correction reaches 1.7 eV in the first supercell, so the energy at a charge of +6 is less sure. In such a compound of Nb, HSE06's gap may be too wide as well as too narrow, and the levels' depths err with it. The edges' error also passes into the formation energies of charged states, and of those with a shallow or localised carrier.", "The chemical potentials rest on energies at 0 K in r²SCAN, by our DFT code, of the elements, the host and any competing phases, each relaxed within its symmetry and searched for lower magnetic states in small cells. Those phases were picked from lists of known and predicted crystals by earlier calculations and learned potentials' estimates, so one may have been missed. Unmeasured cells that seem to be only the host with a little of the guest weren't counted.", "At a charge of +4 and +6 it has moved so far that it is really an interstitial beside a vacancy."], "on HSE06": ["Our DFT code then relaxed the perfect cell and five of the defect's structures in HSE06, on the same lattice. The perfect cell's atoms moved by up to 0.11 Å, which gained 1.05 eV, and the defect's structures were given the same moves beforehand. The valence-band top and the gap of 4.08 eV are HSE06's by our DFT code for the crystal's own cell, whose atoms were relaxed likewise, but on a k-mesh and with its symmetry kept. That widened the gap by 0.02 eV.", "At each structure's end our DFT code searched for a lower electronic state, with the net spin free. The atoms were held in that search, so it can miss a state that is lower only once they have moved. For the states that count it found none more than 0.03 eV lower.", "With r²SCAN, VASP also relaxed the states that are stable or nearly so in a larger supercell, of 168 atoms whose images lie 12.8 Å apart, and corrected them likewise. That changed their energies by +0.80 eV at +6 and +0.36 eV at +4. HSE06 wasn't run in that cell, and its energies at those charges are given the same changes. Any other charge takes the change of the nearest one that was repeated.", "As the Fermi level rises through the gap, the defect's charge seems to go from +6 to +3, then +2, then +1, then 0. (+6/+3) isn't settled: at a charge of +5, its electron might trap itself in so polar a crystal, and no distortion that would trap it was calculated. Whatever that state's energy, the charges +6 and +4 cross 3.78 eV above the valence-band top and 0.30 eV below the conduction-band bottom. The charge of +3 may not be stable at all, since the state at a charge of +5 may lie lower. (+3/+2) isn't settled: at a charge of +2, a further electron may well be held like the one before it, but this method can't show by how much. (+2/+1) isn't settled: at a charge of +2, a further electron may well be held like the one before it, but this method can't show by how much. (+1/0) isn't settled: at a charge of +1, a further electron may well be held like the one before it, but this method can't show by how much. It isn't known whether the defect can turn negative.", "Counting from the valence-band top, the study from r²SCAN's energies, in HSE06's gap of 4.06 eV on r²SCAN's structure, has (+6/+4) unsettled at 3.56 eV; (+4/+3) not settled; (+3/+2) not settled; (+2/+1) not settled; (+1/0) not settled. Not all of that study's levels are settled.", "The defect's own relaxation in HSE06 gained 0.38 eV at +6, 0.32 eV at +4, 0.44 eV at +3 and 0.16 eV at +2.", "The following capture's numbers are only for information, and aren't settled, since one of its two states isn't counted as stable. At a charge of +3 the defect can capture a hole from the valence-band top, which frees 3.57 eV. The atoms then move, by 1.4 amu^½ Å in mass-weighted distance, and give 0.76 eV to phonons, so the emission peaks at 2.82 eV. Of that relaxation, 0.32 eV is the correction for the cell's size, mostly for the ions' polarisation beyond it. The motion and its forces are only those within the cell. By the forces that set off that motion, the phonons' mean energy is 78 meV, and so the Huang–Rhys factor is 9.6. That makes the band 0.57 eV wide at half its height in the cold, and 0.60 eV at 300 K. The two states' parabolas cross 2.6 eV up, which is the classical barrier to capture without light. Any error in HSE06's gap passes into these energies. This capture is at the level (+4/+3), 3.57 eV above the valence-band top and 0.51 eV below the conduction-band bottom. That isn't among the levels above, since the state at a charge of +4 misses being stable by 0.14 eV where it comes nearest.", "At a charge of +6 the correction for the cell's size is 1.0 eV. It takes the charge as a point, and hasn't been tested here at so high a charge, so what rests on that state is less sure than usual.", "These further numbers aren't settled. By HSE06's own states, at +6, +4, +3 and +2, (+6/+3) lies 0.37 eV below the conduction-band bottom, and (+3/+2) lies 0.89 eV inside the conduction band.", "In such a compound of Nb, HSE06's gap may be too wide as well as too narrow, and the levels' depths err with it.", "At a charge of +3 and +6 it has moved so far that it is really an interstitial beside a vacancy."], "on DD-RSH-CAM": ["Our DFT code then relaxed the perfect cell and five of the defect's structures in DD-RSH-CAM, on the same lattice. The perfect cell's atoms moved by up to 0.15 Å, which gained 1.88 eV, and the defect's structures were given the same moves beforehand. The valence-band top and the gap of 4.82 eV are DD-RSH-CAM's by our DFT code for the crystal's own cell, whose atoms were relaxed likewise, but on a k-mesh and with its symmetry kept. That hardly changed the gap. DD-RSH-CAM's share of exact exchange falls from 100% at short range to 18% at long range, which is the inverse of the crystal's electronic permittivity, and is half way between at 0.3 Å. Where a band edge is made of d levels whose shell isn't full, DD-RSH-CAM's gap can be far too wide: by 1 to 3 eV in the monoxides from MnO to NiO (Liu et al., 2020, J. Phys.: Condens. Matter 32, 015502). In our tests it is 0.7 eV too wide in TiO₂, whose shell is empty, and in LiCoO₂, whose cobalt has no moment, it is 6.5 eV where HSE06 gives 4.2.", "At each structure's end our DFT code searched for a lower electronic state, with the net spin free. The atoms were held in that search, so it can miss a state that is lower only once they have moved. For the states that count it found none more than 0.03 eV lower.", "With r²SCAN, VASP also relaxed the states that are stable or nearly so in a larger supercell, of 168 atoms whose images lie 12.8 Å apart, and corrected them likewise. That changed their energies by +0.80 eV at +6 and +0.36 eV at +4. DD-RSH-CAM wasn't run in that cell, and its energies at those charges are given the same changes. Any other charge takes the change of the nearest one that was repeated.", "As the Fermi level rises through the gap, the defect's charge seems to go from +6 to +3, then +2, then +1, then 0. (+6/+3) isn't settled: at a charge of +5, its electron might trap itself in so polar a crystal, and no distortion that would trap it was calculated. Whatever that state's energy, the charges +6 and +4 cross 4.40 eV above the valence-band top and 0.42 eV below the conduction-band bottom. The charge of +3 may not be stable at all, since the state at a charge of +5 may lie lower. (+3/+2) isn't settled: at a charge of +2, a further electron may well be held like the one before it, but this method can't show by how much. (+2/+1) isn't settled: at a charge of +2, a further electron may well be held like the one before it, but this method can't show by how much. (+1/0) isn't settled: at a charge of +1, a further electron may well be held like the one before it, but this method can't show by how much. It isn't known whether the defect can turn negative.", "Counting from the valence-band top, the study from r²SCAN's energies, in HSE06's gap of 4.1 eV, has (+6/+4) unsettled at 3.56 eV; (+4/+3) not settled; (+3/+2) not settled; (+2/+1) not settled; (+1/0) not settled. Not all of that study's levels are settled.", "The defect's own relaxation in DD-RSH-CAM gained 0.73 eV at +6, 0.58 eV at +4, 0.79 eV at +3 and 0.29 eV at +2.", "The following capture's numbers are only for information, and aren't settled, since one of its two states isn't counted as stable. At a charge of +3 the defect can capture a hole from the valence-band top, which frees 4.00 eV. The atoms then move, by 1.5 amu^½ Å in mass-weighted distance, and give 0.86 eV to phonons, so the emission peaks at 3.14 eV. Of that relaxation, 0.36 eV is the correction for the cell's size, mostly for the ions' polarisation beyond it. The motion and its forces are only those within the cell. By the forces that set off that motion, the phonons' mean energy is 76 meV, and so the Huang–Rhys factor is 11. That makes the band 0.60 eV wide at half its height in the cold, and 0.64 eV at 300 K. The two states' parabolas cross 2.9 eV up, which is the classical barrier to capture without light. Any error in DD-RSH-CAM's gap passes into these energies. This capture is at the level (+4/+3), 4.00 eV above the valence-band top and 0.82 eV below the conduction-band bottom. That isn't among the levels above, since the state at a charge of +4 misses being stable by 0.27 eV where it comes nearest.", "At a charge of +6 the correction for the cell's size is 1.0 eV. It takes the charge as a point, and hasn't been tested here at so high a charge, so what rests on that state is less sure than usual.", "These further numbers aren't settled. By DD-RSH-CAM's own states, at +6, +4, +3 and +2, (+6/+3) lies 0.55 eV below the conduction-band bottom, and (+3/+2) lies 0.78 eV inside the conduction band.", "At a charge of +3 and +6 it has moved so far that it is really an interstitial beside a vacancy."]}, "run_times": ["HSE06 single point, with a search for lower states, in our DFT code, 2 runs (70 atoms): 276 to 1,022 s each on 8 vCPUs (AMD EPYC, Intel Xeon).", "HSE06 relaxation, with a search for lower states, in our DFT code, 6 runs (70 atoms): 216 to 1,466 s each on 8 vCPUs (AMD EPYC, Intel Xeon).", "HSE06 band edges of the host in our DFT code (14 atoms): 23 s on 16 vCPUs (AMD EPYC).", "HSE06 relaxation of the host's own cell in our DFT code (14 atoms): 71 s on 8 vCPUs (AMD EPYC).", "HSE06 band edges of the host in our DFT code (14 atoms): 105 s on 8 vCPUs (Intel Xeon).", "DD-RSH-CAM single point, with a search for lower states, in our DFT code, 2 runs (70 atoms): 269 to 458 s each on 8 vCPUs (AMD EPYC).", "DD-RSH-CAM relaxation, with a search for lower states, in our DFT code, 6 runs (70 atoms): 336 to 2,229 s each on 8 vCPUs (AMD EPYC, Intel Xeon).", "DD-RSH-CAM band edges of the host in our DFT code (14 atoms): 26 s on 16 vCPUs (AMD EPYC).", "DD-RSH-CAM relaxation of the host's own cell in our DFT code (14 atoms): 243 s on 8 vCPUs (Intel Xeon).", "DD-RSH-CAM band edges of the host in our DFT code (14 atoms): 176 s on 8 vCPUs (Intel Xeon).", "HSE06 single point of a reference in our DFT code, 2 runs (2 atoms): 10 to 11 s each on 8 vCPUs (AMD EPYC).", "r²SCAN single point, with a search for lower states, in our DFT code, 3 runs (70 atoms): 52 to 311 s each on 8 vCPUs (AMD EPYC, Intel Xeon).", "r²SCAN single point of a reference in our DFT code, 2 runs (2 atoms): 3 to 9 s each on 8 vCPUs (AMD EPYC)."]}